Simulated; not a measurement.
{"formula": "ScHfCo", "space_group": "C2/m", "property": "electric field gradients and quadrupole couplings", "method": {"name": "r²SCAN", "program": "dft", "known_error": "In our tests on 74 crystals, none a known magnet or with a U, 83 quadrupole couplings lay typically 10% from the measured ones, but small ones can be far off, and in four salts with nearly degenerate d orbitals Fe's Mössbauer splittings were mostly 1.6 to 3 times too large."}, "notes": ["The gradients are for atoms at rest. Vzz is the tensor's principal value of largest size. A coupling is the size of eQVzz/h, for the isotope's tabulated quadrupole moment Q (Stone, IAEA, INDC(NDS)-0833, 2021).", "Spin–orbit coupling is left out, which can move the gradients at and beside Hf. In our tests it moved some heavy elements' by next to nothing, and Bi's in Bi₂Se₃ by over half.", "The gradients are those of the magnetic state, whose order, uneven filling of the orbitals or slight distortion can give a site a gradient or an asymmetry that the structure's symmetry forbids. Where it makes a site's atoms differ, the largest is given. An NQR line leaves out the hyperfine field of that order, which would split it.", "The remaining notes are on the crystal's structure and ground state.", "r²SCAN puts the magnetic metals Cr, Fe and Co too low in energy beside many of their compounds, so one that has been made can seem unstable, most of all where that element is among its competing phases.", "r²SCAN can give a metal moments that are too large, or that the real one lacks, and can choose the wrong order."], "caution": "Some of these results are doubtful; see the notes after them.", "structure": {"cell": {"a": 11.308, "b": 3.281, "c": 7.315, "beta": 124.47}, "sites": [["Sc", "4i", 0.0908, 0, 0.3839], ["Hf", "4i", 0.3393, 0, 0.9337], ["Co", "4i", 0.3683, 0, 0.3036]], "relaxed_in": "r²SCAN", "starting_structure": "a calculated one from the Alexandria database"}, "values": {"sites": {"Sc": {"Vzz_1e21_V_per_m2": 0.88, "asymmetry": 0.72, "Vzz_axis": "at 70° to its shortest bond (to Co)", "isotope": "45Sc", "quadrupole_coupling_size_MHz": 4.67, "highest_NQR_line_MHz": 0.947}, "Hf": {"Vzz_1e21_V_per_m2": 8.16, "asymmetry": 0.28, "isotope": "177Hf", "quadrupole_coupling_size_MHz": 665, "highest_NQR_line_MHz": 141}, "Co": {"Vzz_1e21_V_per_m2": -4.82, "asymmetry": 0.75, "isotope": "59Co", "quadrupole_coupling_size_MHz": 49.0, "highest_NQR_line_MHz": 9.87}}}, "ground_state": {"method": "r²SCAN", "program": "dft", "energy_above_hull_meV_per_atom": 112, "magnetic_order": "antiferromagnetic"}, "notes_on_the_results": {"notes": ["At Hf and Co, a coarser mesh of k-points may change the gradient by up to a quarter, or by 0.04 × 10²¹ V/m² where it is small."]}, "run_times": {"this_property": ["r²SCAN single point with electric field gradients (12 atoms, 960 k-points, spin-polarised): 2.1 min on 16 vCPUs (AMD EPYC).", "r²SCAN single point with electric field gradients (12 atoms, 400 k-points, spin-polarised): 7.7 min on 32 vCPUs (AMD EPYC).", "r²SCAN single point with electric field gradients, with its SCF unconverged (12 atoms, 400 k-points, spin-polarised): 4.5 min on 16 vCPUs (AMD EPYC).", "Together these used 5.8 vCPU-hours."]}}